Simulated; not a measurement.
{"material": "amorphous Al₂O₃", "defect": "As in place of Al", "method": "These results are calculated by density functional theory, in the hybrid HSE06 unless a key names another functional. The film is modelled by 6 periodic cells, with no surface, which were chosen from 8 for a low energy and a wide gap. First the learned potential PET-MAD-S 1.6 quenched them from the melt at about 60 K/ps, with springs to keep hot anions from pairing. r²SCAN then aged each by keeping whichever of over 100 local disturbances lowered it, and r²SCAN+rVV10 relaxed it to zero stress. Plain r²SCAN then relaxed its atoms once more. Each site is a random Al atom of a cell. The film only relaxes about the defect, and isn't melted or annealed with it, so an impurity that was there during growth may be bonded otherwise. Our plane-wave PAW DFT code relaxed each charge at fixed volume and spin, first in r²SCAN (500 eV) from distorted starts and from the neighbouring charges' structures, and then in HSE06 (450 eV) from the best of those, at the k-point (¼, ¼, ¼), with Γ too for the band edges. Spin–orbit coupling and zero-point motion are left out. Charged cells have Kumagai and Oba's correction, and vertical levels that of Gake et al., both in our own code, with the film's dielectric constants from perturbation theory in r²SCAN, at Γ in one to three of its cells.", "known_error": "In our tests, mostly on vacancies, H and main-group guests in oxides and nitrides, a site's thermodynamic level in HSE06 moved by 0.05 eV in VASP at the same structures (root mean square), by 0.2 in a cell four times as large, and by 0.2 with 60% more starts, which moved a mean of six sites by 0.1. Most hardly moved, and a few by 1 eV or more. Those starts moved HSE06's vertical levels by 0.4 eV, and formation energies in both HSE06 and r²SCAN by 0.2, apart from two sites in Si₃N₄. Where we compared them, HSE06's gaps of such cells lay from about 1.5 eV under measured ones (SiO₂ and AlN) to about 1 over (Nb₂O₅), so whether a level near an edge is in a real film's gap isn't settled.", "check_against_measurements": "In HSE06, eleven vertical levels in amorphous oxides were 0.9 eV from measured absorption, photoemission and detrapping energies (root mean square), which misses our bar of 0.6, though an absorption also has the attraction that these leave out. The error in a change was 1.2 eV, against 2.1 for predicting none. HSE06's thermodynamic levels in two silicate glasses failed against redox potentials in melts: under 80% of pairs were in order, and changes were worse than predicting none. A melt compensates each charge and these cells don't, and the errors follow the defect's charge, by about 1 eV for each unit.", "definitions": "A level is the Fermi level at which two relaxed charges are equal in energy, whatever barrier lies between them. A vertical level keeps the atoms of its first charge, and has no attraction between electron and hole. Each method's edges are its own highest filled and lowest empty levels of the same cell with nothing added. They can be tail states, and they and the film's own traps can lie on the miscoordinated atoms that a fast quench leaves. U is the level at which a charge gains an electron less that at which it loses one. It is given only at sites where every carrier is on or beside the defect, and the spin on the As changes in both steps with no bond between anions made or broken, so its mean needn't be the difference of the mean levels. A carrier counts as spread if under about half of it lies in a sphere of 15 atoms' volume. So small a cell can't hold a shallow, hydrogen-like state. A state with no unpaired electron is spin-restricted. Each method has its own state of each charge, which is the lowest that it found, except that one with a spread carrier has to be 0.7 eV lower to count, and one with a carrier trapped elsewhere 0.5 eV. Charges that weren't tried can be lower, as the film itself can trap further carriers. A bond is any contact within 0.45 Å of the covalent radii's sum that no third atom bridges at over 80°. Formation energies have the Fermi level at the method's own valence edge, and exchange atoms with black As and fcc Al. They leave out what the glass itself gained, where undoing the defect shows a gain. If the As held all the change, its formal valence would be the charge plus 3. An atom's spin or share is that in its Voronoi cell.", "charges_tried": ["+2", "+1", "0", "−1"], "site": "6 of 6", "place_angstrom": [4.0, 6.62, 7.93], "bonds_of_the_Al_that_was_there_in_r2scan": "O at 1.74, O at 1.75, O at 1.77, O at 1.79 Å", "the_host_cells_atoms_by_number_of_bonds_in_r2scan": {"Al": {"4": 23, "5": 18, "6": 3}, "O": {"2": 2, "3": 60, "4": 4}}, "structure_before_relaxing_made_from_the_r2scan_host": {"lattice_angstrom": [[10.379, -0.126, -0.168], [-0.122, 10.994, 0.298], [-0.164, 0.294, 10.325]], "positions_angstrom": {"Al1": [9.37, 5.5, 9.98], "Al2": [4.65, 4.14, 8.92], "Al3": [6.24, 9.67, 0.53], "Al4": [5.31, 1.0, 8.33], "Al5": [2.15, 4.43, 6.67], "Al6": [9.16, 10.41, 7.39], "Al7": [10.15, 7.38, 1.06], "Al8": [6.72, 7.25, 6.27], "Al9": [5.57, 5.66, 3.26], "Al10": [0.75, 8.6, 6.04], "Al11": [1.83, 10.7, 7.97], "Al12": [3.55, 9.36, 9.43], "Al13": [1.16, 7.33, 8.89], "Al14": [2.05, 1.73, 5.33], "Al15": [7.47, 1.43, 6.8], "Al16": [10.28, 11.08, 3.56], "Al17": [8.65, 8.2, 3.78], "Al18": [3.04, 5.98, 4.01], "Al19": [3.95, 3.55, 1.84], "Al20": [2.92, 0.42, 2.65], "Al21": [7.67, 2.97, 0.29], "Al22": [0.22, 1.63, 0.87], "Al23": [8.01, 4.48, 5.14], "Al24": [8.55, 0.62, 9.44], "Al25": [1.61, 8.7, 3.57], "Al26": [1.1, 4.72, 2.21], "Al27": [7.91, 8.29, 9.04], "Al28": [9.87, 2.8, 3.22], "Al29": [7.86, 5.78, 2.03], "Al30": [0.35, 6.05, 4.68], "Al31": [4.38, 8.55, 2.34], "Al32": [7.7, 0.39, 2.15], "Al33": [0.78, 10.07, 10.88], "Al34": [10.03, 5.36, 7.37], "Al35": [4.69, 3.72, 5.64], "Al36": [6.99, 10.04, 4.84], "Al37": [2.98, 2.4, 10.17], "Al38": [3.97, 9.02, 6.15], "Al39": [5.11, 0.81, 4.88], "Al40": [5.52, 6.89, 0.17], "Al41": [7.06, 4.31, 7.69], "Al42": [6.58, 2.65, 3.2], "Al43": [0.52, 2.28, 8.1], "O44": [4.55, 5.19, 4.71], "O45": [7.18, 8.22, 4.81], "O46": [6.41, 8.48, 9.95], "O47": [0.77, 9.97, 4.61], "O48": [6.97, 5.53, 6.29], "O49": [1.69, 1.3, 7.05], "O50": [0.57, 3.09, 1.83], "O51": [8.92, 2.34, 10.09], "O52": [8.6, 4.95, 8.4], "O53": [5.81, 9.51, 2.21], "O54": [10.44, 4.52, 3.46], "O55": [5.61, 1.06, 6.58], "O56": [8.2, 3.13, 3.87], "O57": [7.76, 3.13, 6.46], "O58": [5.17, 9.98, 5.28], "O59": [2.89, 7.78, 8.69], "O60": [2.81, 4.63, 2.67], "O61": [3.76, 3.77, 0.11], "O62": [8.71, 7.18, 10.12], "O63": [7.9, 10.87, 6.22], "O64": [0.64, 3.85, 7.33], "O65": [8.39, 4.48, 0.94], "O66": [7.63, 10.67, 0.83], "O67": [3.2, 5.08, 7.87], "O68": [5.5, 3.97, 2.48], "O69": [1.29, 2.3, 9.73], "O70": [0.74, 8.18, -0.24], "O71": [4.92, 7.58, 6.72], "O72": [1.93, 5.6, 5.42], "O73": [5.42, 2.56, 4.56], "O74": [4.33, 7.06, 3.25], "O75": [9.32, 1.2, 2.35], "O76": [6.41, 3.8, 9.38], "O77": [3.05, 9.62, 2.83], "O78": [6.94, 1.99, 1.59], "O79": [3.31, 0.85, 4.36], "O80": [7.06, 1.18, 8.53], "O81": [4.19, 8.06, 0.6], "O82": [9.46, 1.14, 7.66], "O83": [2.98, 3.16, 5.77], "O84": [8.5, 10.0, 3.59], "O85": [2.47, 8.45, 5.41], "O86": [6.21, 6.28, 1.62], "O87": [0.34, 5.85, 1.19], "O88": [2.14, 10.47, 9.74], "O89": [10.05, 7.63, 4.68], "O90": [1.61, 6.89, 3.4], "O91": [10.93, 8.78, 1.91], "O92": [3.58, 1.74, 1.61], "O93": [5.32, 3.91, 7.24], "O94": [10.02, 11.2, 10.48], "O95": [4.12, 2.17, 8.88], "O96": [3.39, 10.0, 7.56], "O97": [0.5, 5.73, 9.14], "O98": [4.87, 10.58, 9.69], "O99": [1.16, 11.48, 2.37], "O100": [6.63, 0.63, 3.67], "O101": [5.1, 6.08, 9.18], "O102": [7.79, 7.94, 7.4], "O103": [0.53, 7.24, 7.24], "O104": [0.4, 9.88, 7.29], "O105": [7.31, 5.49, 3.72], "O106": [0.53, 1.77, 4.43], "O107": [8.49, 9.93, 8.92], "O108": [8.81, 7.24, 2.33], "O109": [9.52, 5.26, 5.68], "As110": [4.0, 6.62, 7.93]}}, "gap_in_hse06_ev": 5.28, "gap_in_r2scan_ev": 4.16, "levels": [{"charges": "+2/+1", "above_valence_edge_in_hse06_ev": 1.73, "below_conduction_edge_in_hse06_ev": 3.54, "above_valence_edge_in_r2scan_ev": 0.65}, {"charges": "+1/0", "above_valence_edge_in_hse06_ev": 1.39, "below_conduction_edge_in_hse06_ev": 3.88, "above_valence_edge_in_r2scan_ev": 0.53}, {"charges": "0/−1", "above_valence_edge_in_hse06_ev": 4.65, "below_conduction_edge_in_hse06_ev": 0.62, "above_valence_edge_in_r2scan_ev": 3.73}, {"charges": "+2/0", "above_valence_edge_in_hse06_ev": 1.56, "below_conduction_edge_in_hse06_ev": 3.71, "above_valence_edge_in_r2scan_ev": 0.59}], "vertical_levels": [{"from_charge": "+2", "to_charge": "+1", "above_valence_edge_in_hse06_ev": 4.61, "below_conduction_edge_in_hse06_ev": 0.67}, {"from_charge": "+1", "to_charge": "+2", "above_valence_edge_in_hse06_ev": -0.65, "below_conduction_edge_in_hse06_ev": 5.93, "notes_on_hse06": ["Here it lies within the valence band."]}, {"from_charge": "+1", "to_charge": "0", "above_valence_edge_in_hse06_ev": 3.21, "below_conduction_edge_in_hse06_ev": 2.07}, {"from_charge": "0", "to_charge": "+1", "above_valence_edge_in_hse06_ev": -0.09, "below_conduction_edge_in_hse06_ev": 5.37, "notes_on_hse06": ["Here it lies within the valence band."]}, {"from_charge": "−1", "to_charge": "0", "above_valence_edge_in_hse06_ev": 2.02, "below_conduction_edge_in_hse06_ev": 3.26}], "u_by_charge_in_hse06_ev": {"+1": -0.34, "0": 3.26}, "states_in_hse06": [{"charge": "+2", "unpaired_electrons": 0, "lowest_of_the_charges_tried_at_fermi_levels": "below 1.56 eV", "formation_energy_in_r2scan_ev": 4.51, "correction_included_in_hse06_ev": 1.12, "bonds_of_the_added_As": "O at 1.65, O at 1.68, O at 1.71, O at 1.71 Å", "unpaired_electrons_tried_in_either_method": [0, 2], "starts": {"HSE06": 1, "r²SCAN": 13}, "largest_force_ev_per_angstrom": 0.009, "relaxed_positions_of_atoms_that_moved_over_0.15_angstrom": {"Al2": [4.79, 3.73, 9.0], "Al4": [5.35, 0.85, 8.31], "Al8": [6.86, 7.2, 6.18], "Al33": [0.8, 10.16, 11.03], "O62": [8.83, 7.25, 10.04], "O67": [3.07, 5.27, 7.75], "O70": [0.89, 8.24, -0.14], "O71": [4.78, 7.54, 6.77], "O95": [4.17, 2.01, 8.92]}}, {"charge": "+1", "unpaired_electrons": 1, "carriers": "on or beside the defect", "formation_energy_in_r2scan_ev": 5.16, "correction_included_in_hse06_ev": 0.36, "bonds_of_the_added_As": "O at 1.75, O at 1.78, O at 1.81, O at 1.95 Å", "atoms_with_most_spin": [{"atom": "As110", "spin": 0.36}, {"atom": "O71", "spin": 0.26, "from_the_added_atom_angstrom": 2.0, "bonds": "Al at 1.84, Al at 1.91, As at 1.95 Å"}, {"atom": "O67", "spin": 0.23, "from_the_added_atom_angstrom": 1.8, "bonds": "Al at 1.78, As at 1.81, Al at 2.11 Å"}], "unpaired_electrons_tried_in_either_method": [1], "starts": {"HSE06": 1, "r²SCAN": 13}, "largest_force_ev_per_angstrom": 0.041, "relaxed_positions_of_atoms_that_moved_over_0.15_angstrom": {"Al2": [4.65, 3.98, 8.95], "Al8": [6.85, 7.32, 6.27], "O67": [3.03, 4.98, 8.05], "O71": [5.08, 7.79, 6.83], "O102": [7.95, 8.02, 7.37], "As110": [3.93, 6.53, 7.77]}}, {"charge": "0", "unpaired_electrons": 0, "carriers": "on or beside the defect", "lowest_of_the_charges_tried_at_fermi_levels": "above 1.56 eV and below 4.65 eV", "formation_energy_in_r2scan_ev": 5.69, "bonds_of_the_added_As": "O at 1.80, O at 1.86, O at 1.88, O at 2.29 Å", "unpaired_electrons_tried_in_either_method": [0, 2], "starts": {"HSE06": 1, "r²SCAN": 20}, "largest_force_ev_per_angstrom": 0.033, "relaxed_positions_of_atoms_that_moved_over_0.15_angstrom": {"Al6": [8.96, 10.07, 7.36], "Al8": [6.9, 7.45, 6.32], "O48": [7.04, 5.7, 6.35], "O58": [5.16, 10.07, 5.16], "O67": [3.01, 4.87, 8.11], "O71": [5.31, 8.03, 6.86], "O93": [5.25, 4.06, 7.23], "O101": [4.94, 6.1, 9.07], "O102": [8.14, 8.22, 7.34], "As110": [3.85, 6.48, 7.69]}}, {"charge": "−1", "unpaired_electrons": 1, "carriers": "on or beside the defect", "lowest_of_the_charges_tried_at_fermi_levels": "above 4.65 eV", "formation_energy_in_r2scan_ev": 9.41, "correction_included_in_hse06_ev": 0.09, "bonds_of_the_added_As": "O at 1.78, O at 1.82 Å", "atoms_with_most_spin": [{"atom": "As110", "spin": 0.59}], "other_minima": [{"uncorrected_energy_over_this_in_hse06_ev": 0.31, "unpaired_electrons": 1}], "unpaired_electrons_tried_in_either_method": [1], "starts": {"HSE06": 2, "r²SCAN": 15}, "largest_force_ev_per_angstrom": 0.038, "relaxed_positions_of_atoms_that_moved_over_0.15_angstrom": {"Al2": [4.6, 3.75, 8.85], "Al4": [5.14, 0.67, 8.05], "Al5": [2.08, 4.22, 6.66], "Al11": [1.97, 10.58, 8.04], "Al12": [3.4, 9.5, 9.89], "Al13": [1.14, 7.6, 8.88], "Al14": [2.05, 1.54, 5.37], "Al19": [3.94, 3.39, 1.78], "Al33": [0.75, 10.26, 11.17], "Al37": [2.95, 2.02, 10.12], "Al38": [4.11, 9.17, 6.23], "O45": [7.35, 8.27, 4.84], "O53": [5.77, 9.36, 2.16], "O55": [5.72, 1.13, 6.4], "O58": [5.23, 10.01, 5.11], "O59": [2.46, 8.83, 8.57], "O61": [3.79, 3.44, 0.06], "O67": [3.09, 4.63, 8.03], "O70": [0.79, 8.33, -0.05], "O71": [5.21, 7.95, 6.81], "O73": [5.38, 2.53, 4.41], "O80": [6.92, 1.04, 8.46], "O81": [4.05, 7.91, 0.67], "O83": [2.96, 3.01, 5.75], "O85": [2.56, 8.55, 5.54], "O88": [2.22, 10.85, 10.1], "O89": [10.24, 7.7, 4.63], "O91": [10.84, 8.78, 2.09], "O92": [3.59, 1.56, 1.61], "O95": [4.1, 1.94, 8.77], "O96": [3.65, 10.59, 7.35], "O97": [0.49, 5.94, 9.14], "O99": [1.16, 11.35, 2.29], "O101": [4.83, 6.07, 9.17], "O102": [8.03, 7.87, 7.42], "As110": [3.6, 6.37, 7.92]}}]}